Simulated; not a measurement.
{"formula": "Sr2Ca6Mg", "space_group": "P-6m2", "property": "Bader charges", "method": {"name": "r²SCAN, with Bader's analysis of the density", "program": "our DFT code", "known_error": "In our tests on over 100 crystals, our DFT code's and VASP's mean charges of an element differed by 0.01 e in the median, and by about 0.3 e at most, in perchlorates, where our DFT code's match a calculation with all the electrons."}, "notes": ["Sites are numbered by element in the order of the structure's list, and are given only where an element's atoms differ by 0.05 e or more.", "A Bader charge is not an oxidation state: in a salt it's usually smaller, and in an alloy it also counts how the atoms share the space.", "Our own script averages the atoms' charges, and gives any maximum of the density on a bond between two like atoms of a non-metal or metalloid to those atoms."], "caution": "Some of these results are doubtful; see the notes after them.", "values": {"mean_charges_e": null}, "structure": {"cell": {"a": 3.985, "c": 28.894}, "sites": [["Sr", "2g", 0, 0, 0.3203], ["Ca", "2g", 0, 0, 0.0914], ["Ca", "2h", "1/3", "2/3", 0.2023], ["Ca", "2h", "1/3", "2/3", 0.4359], ["Mg", "1c", "1/3", "2/3", 0]], "relaxed_in": "r²SCAN", "starting_structure": "a calculated one from the Alexandria database"}, "ground_state": {"method": "r²SCAN", "program": "our DFT code", "energy_above_hull_meV_per_atom": 89, "magnetic_order": "ferrimagnetic", "kind_of_order_is_decided_in_this_method": false}, "notes_on_the_results": {"notes": ["A run for this analysis departs from the ground state's: a moment differs by 1.18 μB. So one of the two isn't converged, or they are in different states. For that reason its figures, which follow, don't count as the crystal's values.", "Bader charges, in e, as each element's mean: Ca +0.32 and Mg −1.67.", "The density has maxima away from the nuclei, whose 1.15 electrons per formula unit belong to no atom.", "Some are so faint that a small change of the density could remove them. Sr has +0.45 e with them and about +0.25 without, so its charge is not settled.", "Where an element's atoms differ, their charges by site are: Ca1 +0.89, Ca2 +0.27 and Ca3 −0.20.", "The atoms' regions have mean volumes, in Å³, of: Sr 39.3, Ca 39.2 and Mg 61.4. They leave out 6% of the cell, where the density is under 0.001 electrons per bohr³ or belongs to no atom.", "The remaining notes are on the crystal's structure and ground state.", "The magnetic order is undecided, since a rougher run with opposed spins, which are slight within the atomic spheres, ended near or below parallel spins and wasn't followed up. DFT often gives a metal weak moments that the real one lacks, so this one's may not be real."]}, "run_times": {"this_property": ["Our DFT code, r²SCAN single point with Bader charges (9 atoms, 294 k-points, spin-polarised): 11 min on 16 vCPUs (Intel Xeon)."]}}